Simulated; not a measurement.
{"formula": "CaGe2O5", "space_group": "P-1", "property": "barrier to an ion's migration", "of": {"ion": "Ca", "charge": 2, "mechanism": "vacancy", "path": "the easiest that leads in all three directions"}, "method": {"name": "r²SCAN in a supercell, on paths from nudged elastic bands in the learned potential PET-MAD", "program": "The DFT code, with UPET 0.3.1 and ASE 3.30 for the paths", "known_error": "For doubly charged ions in crystals without moments we have compared only four barriers with measurements, which plain r²SCAN missed by 0.1 to 0.3 eV, three of them too low; the highest of those barriers is about 2.7 eV."}, "notes": ["The barrier is the least energy, above the lowest form of one isolated vacancy, at which the hops that were found join into one network in three directions. The energy to make the vacancy, its binding to other defects, and zero-point motion are left out.", "The supercell has 64 atoms and repeats every 7.8 Å, with the crystal's lattice held. The vacancy is made by removing Ca²⁺, against a uniform background charge, so no polaron goes with it.", "The potential's own values and the size corrections come from structures that the learned potential PET-MAD relaxed and DFT didn't. The potential was trained on r²SCAN, and has no notion of charge.", "Each energy has its own size correction, for the strain between the defect and its periodic copies, which the potential finds in a cell of 320 atoms. By a sum over point charges, the charge's interaction with its copies makes the barrier too high by about 3.3 eV divided by the static permittivity, which wasn't calculated.", "The search follows a limited number of forms and hops, and can miss a lower path.", "Fixed settings of the search for hops, unless a run says otherwise: BFGS relaxes the defect's forms to 0.015 eV/Å or for 150 steps, whichever comes first. A band starts with 5 to 9 images between its ends, and has springs of 1 eV/Å² and the improved tangent. FIRE moves it to 0.3 eV/Å or for 25 steps, and then, with its top image climbing and looser limits for the others, to 0.04 eV/Å or for 80 steps. A band that passes a resting place is split there. A top image that hasn't settled is then moved on its own, by BFGS. A hop is given up if its ends relax to other places, if over 0.12 eV/Å is left on its top image, or if an atom jumps over 2.2 Å between images. In a larger cell BFGS relaxes each form and saddle to 0.01 eV/Å or for 110 steps, with a saddle kept from moving along its band. Any band still running 120 minutes into the search is stopped, and so is any relaxation at 180 minutes.", "Fixed settings of DFT's correction of a hop: it takes up to 10 quasi-Newton steps, which start from the potential's force constants and move no atom over 0.2 Å. They end once the next is predicted to change the energy by under 0.02 eV, or 0.06 after the last that is allowed, and that change is added. A saddle whose first forces reach 0.15 eV/Å (rms) is also tested by a step off it, if any step is left.", "The remaining notes are on the crystal's structure and ground state.", "The gap in r²SCAN is typically 20 to 30% too narrow, by our tests."], "caution": "Some of these results are doubtful; see the notes after them.", "structure": {"cell": {"a": 5.424, "b": 5.536, "c": 6.882, "alpha": 105.19, "beta": 101.96, "gamma": 106.73}, "sites": [["Ca", "2i", 0.3387, 0.6807, 0.2308], ["Ge", "1a", 0, 0, 0], ["Ge", "1b", 0, 0, 0.5], ["Ge", "2i", 0.3113, 0.6807, 0.7421], ["O", "2i", 0.068, 0.9299, 0.2459], ["O", "2i", 0.0787, 0.6851, 0.8849], ["O", "2i", 0.2597, 0.3571, 0.5812], ["O", "2i", 0.3, 0.8867, 0.589], ["O", "2i", 0.3777, 0.2346, 0.0656]], "relaxed_in": "r²SCAN", "starting_structure": "a measured one from the Crystallography Open Database"}, "values": {"barrier_in_all_three_directions_eV": 4.03, "hops_calculated_in_DFT": [{"between": "two Ca sites", "length_Å": 4.02, "saddle_above_the_lowest_form_eV": 3.24}, {"between": "two Ca sites", "length_Å": 4.9, "saddle_above_the_lowest_form_eV": 4.03}], "neighbours_of_the_moving_ion": {"at_the_limiting_saddle": "4 O at 2.06 to 2.35 Å and 3 Ge at 2.55 to 2.97 Å", "nearest_other_atom_there": "O at 2.77 Å", "nearest_O_there_had_they_not_moved": "1.42 to 2.55 Å", "nearest_O_when_it_is_on_its_lattice_site": "7 at 2.29 to 2.52 Å"}, "size_correction_in_the_barrier_eV": -0.26, "by_the_learned_potential_alone": {"barrier_in_all_three_directions_eV": 4.08, "energies_along_the_limiting_hop_without_size_correction_eV": [0.0, 0.47, 1.48, 2.76, 3.89, 4.35, 3.73, 2.57, 1.49, 0.49, 0.0], "limiting_hop_bows_by_Å": 0.6}}, "ground_state": {"method": "r²SCAN", "program": "dft", "energy_above_hull_meV_per_atom": 0, "magnetic_order": "none"}, "notes_on_the_results": {"notes": ["The path also needs 2 other kinds of hop, with lower saddles, which this calculation left to the potential. The search tries no hop longer than 5.3 Å, and the 4.03 eV hop is nearly that long, so it may have missed a lower path.", "On the potential's vacancy and saddle, r²SCAN found forces of 0.22 eV/Å (rms). Relaxing them in r²SCAN moved atoms by up to 0.06 Å. That took 1 step for the vacancy and 1 step for the saddle.", "The easiest path, which crosses the crystal along [011], takes 3.24 eV, by a calculation that rests partly on structures which only the potential relaxed.", "The potential's own barrier is rough, as any over 3 eV is, since a potential learns few cells that are so squeezed.", "In the supercell the potential has 3.15 eV for the saddle that limits its own easiest path, and on the same structures, with no atom moved, a second potential, PET-OMat, has 3.18 eV."]}, "run_times": {"this_property": ["The learned potential PET-MAD, relaxations and nudged elastic bands for a vacancy's hops (63 atoms, at least 4 paths, minima and saddles relaxed again with 319 atoms): 3.8 min on 16 vCPUs (AMD EPYC).", "The learned potential PET-MAD, finite-difference Hessian to precondition DFT's steps, 3 runs (63 atoms): 37 to 62 s each on 4 vCPUs (AMD EPYC), summing to 2.4 min.", "r²SCAN single point, 8 runs (63 atoms, 1 k-point, charged cell): 14 to 17 s each on 4 vCPUs (AMD EPYC), summing to 2.0 min.", "Together these used 78 vCPU-minutes."]}}